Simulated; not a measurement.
{"formula": "VCrRh2", "space_group": "P4/mmm", "property": "magnetic ground state among collinear orders", "method": {"name": "r²SCAN", "program": "dft", "known_error": "On metals of V to Ni other than oxides and halides in our tests, it told rightly whether a magnet has a net moment or is an antiferromagnet in 82 of 96, made strong magnets' net moments 14% too large on average, and gave moments to 13 of 22 that have no magnetic order. Its competing phases and elements may have used any of our builds. Put on one zero, their energies agreed within 0.13 meV per atom in nine of ten, but about one magnetic run in fifty ended in another state."}, "notes": ["The moments are spins alone, and a site's is that within a sphere whose radius is about 0.4 of its atom's shortest bond.", "r²SCAN puts the magnetic metals Cr, Fe and Co too low in energy beside many of their compounds, so one that has been made can seem unstable, most of all where that element is among its competing phases.", "Plain r²SCAN's moments in the antiferromagnetic metals that we tested were about right where the measured ones are large, but 1 to 2 μB too high where those are about 2 μB or less. Plain r²SCAN also gives moments, small or large, to many metals that have no magnetic order."], "caution": "Some of these results are doubtful; see the notes after them.", "structure": {"cell": {"a": 3.875, "c": 3.584}, "sites": [["V", "1a", 0, 0, 0], ["Cr", "1c", 0.5, 0.5, 0], ["Rh", "2e", 0, 0.5, 0.5]], "relaxed_in": "r²SCAN", "starting_structure": "a calculated one from the Alexandria database"}, "values": {"magnetic_order": "antiferromagnetic", "kind_of_order_is_decided_in_this_method": true, "net_moment_μB_per_formula_unit": 0.0, "site_moments_μB": {"Cr": [2.76, -2.76]}, "list_of_orders": [{"order": "the ground state's order (spins opposed in all of the Cr–Cr pairs at 3.62 Å and all at 3.87 Å)", "energy_meV_per_magnetic_atom": -37}, {"order": "parallel spins on Cr with V opposed (0.9 μB on V)", "energy_meV_per_magnetic_atom": 0}, {"order": "spins opposed in none of the Cr–Cr pairs at 3.62 Å and half at 3.87 Å", "energy_meV_per_magnetic_atom": 19.8}, {"order": "spins opposed in all of the Cr–V pairs at 2.73 Å, all of the V–V pairs at 3.62 Å, all of the Cr–Cr pairs at 3.62 Å and none at 3.87 Å (1.0 μB on V)", "energy_meV_per_magnetic_atom": 79}]}, "ground_state": {"method": "r²SCAN", "program": "dft", "energy_above_hull_meV_per_atom": 47}, "notes_on_the_results": {"notes": ["By their coarse meshes of k-points, the list's energies can be several meV off.", "Spins are opposed in all of the Cr–Cr pairs at 3.58 Å and in all at 3.88 Å. The spins form alternating (111) layers, 2.2 Å apart.", "This is the lowest state found from eight collinear starts. The list's distances and energies, per Cr, are from rougher runs with fewer k-points, on the structure relaxed from parallel spins. With the two compared states relaxed and with the full k-points, this state lies 41 meV per Cr below the state whose large Cr spins are parallel. The list leaves out further states, from +68 up."]}}